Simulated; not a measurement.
{"formula": "Sr4Mg3Pd2", "space_group": "C2/m", "property": "Bader charges", "method": {"name": "r²SCAN, with Bader's analysis of the density", "program": "our DFT code", "known_error": "In our tests on over 100 crystals, our DFT code's and VASP's mean charges of an element differed by 0.01 e in the median, and by about 0.3 e at most, in perchlorates, where our DFT code's match a calculation with all the electrons."}, "notes": ["Sites are numbered by element in the order of the structure's list, and are given only where an element's atoms differ by 0.05 e or more.", "A Bader charge is not an oxidation state: in a salt it's usually smaller, and in an alloy it also counts how the atoms share the space.", "Our own script averages the atoms' charges, and gives any maximum of the density on a bond between two like atoms of a non-metal or metalloid to those atoms.", "Electrons between the atoms, as in an electride, count as an atom's unless the density has a maximum there."], "structure": {"cell": {"a": 17.343, "b": 4.329, "c": 8.065, "beta": 110.45}, "sites": [["Sr", "4i", 0.2278, 0, 0.1826], ["Sr", "4i", 0.4214, 0, 0.6376], ["Mg", "2a", 0, 0, 0], ["Mg", "4i", 0.0936, 0, 0.7411], ["Pd", "4i", 0.4067, 0, 0.0503]], "relaxed_in": "r²SCAN", "starting_structure": "a calculated one from the Alexandria database"}, "values": {"mean_charges_e": {"Sr": 1.1, "Mg": 0.38, "Pd": -2.77}, "charges_of_unlike_sites_e": {"Mg1": 1.07, "Mg2": 0.03}, "mean_basin_volumes_Å3": {"Sr": 27.6, "Mg": 26.2, "Pd": 47.4}}, "ground_state": {"method": "r²SCAN", "program": "our DFT code", "energy_above_hull_meV_per_atom": 45, "magnetic_order": "none"}, "run_times": {"this_property": ["Our DFT code, r²SCAN single point with Bader charges (9 atoms, 405 k-points): 16 s on 16 vCPUs (AMD EPYC)."]}}